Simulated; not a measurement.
{"formula": "Ti2VO5(OH)", "space_group": "P2_1/c", "property": "relaxed structure and formation energy", "method": {"name": "r²SCAN+U (U = 1.4 eV on Ti and 1 eV on V)", "program": "dft", "known_error": "On oxides and halides with a U in our tests, it missed measured formation enthalpies by 0.03 eV per atom and volumes by 1% on average. Its competing phases and elements may have used any of our builds. Put on one zero, their energies agreed within 0.13 meV per atom in nine of ten, but about one magnetic run in fifty ended in another state."}, "notes": ["DFT took every step of the relaxation. No distortion of lower symmetry was looked for, except any that an order of spins or orbitals brings, so the crystal may be unstable against one.", "The hull is built from a list of measured and predicted phases of these elements, in the same method. Most of those were relaxed by a learned potential and then loosely by DFT, which in a few left the potential's cell as it was.", "The energies of the metals with a U, and of O₂, F₂ and Cl₂, each have a shift that is fitted to measured formation enthalpies.", "A label such as Ti1 counts that element's sites, in the structure's order.", "The formation energy is relative to Ti's fitted energy, V's fitted energy, O₂'s fitted energy and H₂ molecules.", "Our list of phases has no other structure of this formula, so none was compared.", "In our tests on oxides, the gap in r²SCAN with a U missed measured ones by 0.5 eV on average, and was about as often too wide as too narrow.", "r²SCAN+U can choose the wrong magnetic order, or give one to a crystal that really has none."], "caution": "Some of these results are doubtful; see the notes after them.", "structure": {"cell": {"a": 8.542, "b": 4.557, "c": 10.029, "beta": 92.74}, "sites": [["Ti", "4e", 0.0934, 0.0014, 0.3768], ["Ti", "4e", 0.2265, 0.0219, 0.1177], ["V", "4e", 0.4094, 0.5109, 0.3502], ["O", "4e", 0.074, 0.2213, 0.2043], ["O", "4e", 0.0886, 0.7126, 0.0408], ["O", "4e", 0.2421, 0.215, 0.9482], ["O", "4e", 0.2449, 0.7033, 0.7838], ["O", "4e", 0.4106, 0.2564, 0.1956], ["O", "4e", 0.4146, 0.7156, 0.5426], ["H", "4e", 0.4046, 0.5748, 0.0598]], "relaxed_in": "r²SCAN+U (U = 1.4 eV on Ti and 1 eV on V)", "before_relaxation": {"source": "a calculated one from the Materials Project", "space_group": "P2_1/c", "cell": {"a": 8.654, "b": 4.631, "c": 10.103, "beta": 92.88}, "sites": [["Ti", "4e", 0.0959, 0, 0.3802], ["Ti", "4e", 0.2246, 0.0247, 0.1208], ["V", "4e", 0.4086, 0.5088, 0.3513], ["O", "4e", 0.074, 0.2197, 0.204], ["O", "4e", 0.0903, 0.7098, 0.0414], ["O", "4e", 0.2391, 0.2129, 0.9495], ["O", "4e", 0.2431, 0.7037, 0.786], ["O", "4e", 0.4082, 0.2484, 0.1967], ["O", "4e", 0.4157, 0.7148, 0.5421], ["H", "4e", 0.4061, 0.5764, 0.0555]]}}, "values": {"formation_energy_eV_per_atom": -2.773, "energy_above_hull_meV_per_atom": 12, "band_gap_eV": 1.14, "gap_is_direct": true, "least_direct_gap_eV": 1.14, "density_g_per_cm3": 4.15, "volume_Å3_per_atom": 9.75, "magnetic_order": "ferromagnetic", "kind_of_order_is_decided_in_this_method": false, "net_moment_μB_per_formula_unit": 2.0, "dimensions_of_bonding": 3, "is_polar": false, "nearest_neighbours_Å": {"O–H": 0.98, "Ti–O": 1.84, "V–O": 1.94}, "neighbours": {"Ti1 and Ti2": "6 O at 1.84 to 2.11 Å [TiO₆ octahedron, uneven bonds, angles 79 to 106°]", "V": "6 O at 1.94 to 2.14 Å [VO₆ octahedron, uneven bonds, angles 77 to 99°]", "O1 and O2": "3 Ti at 1.84 to 2.06 Å", "O3": "2 Ti at 1.92 and 1.93 Å and 1 V at 2.05 Å", "O4": "2 Ti at 1.88 and 1.96 Å and 1 V at 2.01 Å", "O5": "2 V at 1.94 and 1.97 Å and 1 Ti at 2.03 Å", "O6": "1 H at 0.98 Å, 2 V at 2.08 and 2.14 Å and 1 Ti at 2.11 Å", "H": "1 O at 0.98 Å, facing 1 O at 1.99 Å (O–H···O 147°)"}, "shortest_distances_of_other_pairs_Å": {"Ti–Ti": 2.89, "Ti–V": 3.11, "V–V": 3.32}, "lowest_mixture_of_other_formulas": [{"formula": "TiO2", "space_group": "I4_1/amd", "share_of_atoms": 0.6, "formation_energy_eV_per_atom": -3.301, "structure_is_from": "the Materials Project"}, {"formula": "VO(OH)", "space_group": "Pnma", "share_of_atoms": 0.4, "formation_energy_eV_per_atom": -2.012, "structure_is_from": "the Materials Project"}], "energy_above_that_mixture_meV_per_atom": 12}, "notes_on_the_results": {"notes": ["Through its 6 O, Ti1 shares edges with 2 Ti, and corners with 6 Ti (Ti–O–Ti 124 to 133°) and 2 V. Through its 6 O, Ti2 shares edges with 1 Ti and 2 V, and corners with 4 Ti (Ti–O–Ti 124 to 132°) and 2 V. Through its 6 O, V shares edges with 2 Ti and 1 V, and corners with 4 Ti and 2 V (V–O–V 124°).", "Started from a learned potential's guess instead, DFT ends with 4 of the 40 atoms over 0.15 Å from the places that are given, by up to 0.19 Å for H, and with other spins. That is 72 meV higher for all 40 atoms together, though on another k-mesh.", "The TiO₂ in the mixture lies 8 meV per atom below its usual form, which is in space group P4_2/mnm (COD 9001681).", "The relaxed crystal is itself among the listed phases, one from the Materials Project, and the Materials Project or the COD lists a sample in its space group.", "The magnetic order is undecided, since the lowest states are too close to rank with confidence.", "Occupations of the d shells' natural orbitals, out of 1 for each spin, with U = 1.4 eV on Ti and 1 eV on V: Ti1, majority 0.30, 0.28, 0.19, 0.17, 0.14 and minority 0.30, 0.28, 0.16 × 2, 0.14; Ti2, majority 0.31, 0.29, 0.18, 0.17, 0.15 and minority 0.30, 0.28, 0.16 × 2, 0.14; V, majority 0.97 × 2, 0.28, 0.22, 0.14 and minority 0.21, 0.19, 0.10, 0.07 × 2.", "The electrons with a U may settle in several states, and this is the lowest that a search found in this cell.", "The band gap is direct, at the zone-boundary point k = (0.5, 0, 0). Both edges of the gap belong to the majority spin. Here k is in the reciprocal axes of the conventional cell."]}, "run_times": {"relaxation_and_ground_state": ["The learned potential PET-OMat, first guess at the structure, which DFT may not use (40 atoms): 15 s on 4 vCPUs (AMD EPYC).", "r²SCAN+U single point, 43 runs (spin-polarised): from 9 s (40 atoms, 16 k-points, light settings) to 3.0 min (40 atoms, 96 k-points) on 16 vCPUs, summing to 25 min.", "r²SCAN+U single point, 2 runs (40 atoms, 24 k-points, light settings): 24 to 27 s each on 4 vCPUs (AMD EPYC).", "r²SCAN+U search for the lowest filling of the orbitals, 4 runs (40 atoms, 8 k-points, spin-polarised, light settings): 44 s to 9.8 min each on 4 vCPUs (AMD EPYC), summing to 15 min.", "r²SCAN+U relaxation, 3 runs (40 atoms, spin-polarised): from 32 s (24 k-points, 6 steps) to 49 s (24 k-points, 9 steps) on 16 vCPUs (AMD EPYC), summing to 1.9 min.", "r²SCAN+U single point with band energies, 3 runs (40 atoms, 120 k-points, spin-polarised): from 37 s (bands at 17 k-points) to 52 s (bands at 71 k-points) on 16 vCPUs (AMD EPYC), summing to 2.2 min.", "Together these used 9.0 vCPU-hours."]}}